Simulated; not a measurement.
{"series": "Interstitials at the perfect 60° dislocation (glide set) in diamond", "what_changes": "the defect", "about": "These values are gathered from the members' own records, and the series may have further members that aren't given here. A pair of members is compared in the methods that have both. The methods disagree on it if two put it in opposite orders, each by more than any stated margin, and it's otherwise too close to tell if one is within that margin. Signs are counted likewise. A percentage is null where the mean size is within the margin. Agreement between methods doesn't show that they're right.", "quantities": [{"quantity": "the binding energy at the best place found, with the Fermi level at mid-gap unless a note says otherwise, in eV (positive for attraction)", "methods_and_checks": ["Plane-wave PAW DFT, on periodic arrays of dislocations 1 to 4 nm apart. r²SCAN relaxed the structures, and the other methods are single points. This kind of calculation missed its small check against measurements. In Si, r²SCAN binds neutral O 44% and neutral B 90% more strongly than measured, and neutral Au 53% more weakly, though measurements average over sites. A weaker check of sites, mostly against images of nitride alloys, passed with 9 of 10: in eight cases in GaN, AlN and diamond (four from one experiment) r²SCAN puts the solute on the observed side of the core, as its size alone would, and in GaN it picks the dislocation that gathers more Al, but not the one that gathers more Mg. Binding energies in other hosts, and the charge levels, are unchecked."], "members": [{"member": "H", "r²SCAN": 4.05, "HSE06": 4.11, "dielectric-dependent r²SCAN hybrid": 4.17}, {"member": "He", "r²SCAN": 3.87, "HSE06": 3.8, "dielectric-dependent r²SCAN hybrid": 3.89}, {"member": "Li", "note": "Its charge is 0 at the core and +1 in the perfect crystal.", "r²SCAN": 3.82, "HSE06": 3.6, "dielectric-dependent r²SCAN hybrid": 3.81}, {"member": "B", "note": "Its charge is −1 at the core and −1 in the perfect crystal.", "r²SCAN": 9.03, "HSE06": 9.1, "dielectric-dependent r²SCAN hybrid": 9.24}, {"member": "C", "r²SCAN": 8.15, "HSE06": 8.14, "dielectric-dependent r²SCAN hybrid": 8.3}, {"member": "N", "note": "Its charge is −1 at the core and 0 in the perfect crystal.", "r²SCAN": 7.16, "HSE06": 7.02, "dielectric-dependent r²SCAN hybrid": 7.11}, {"member": "O", "r²SCAN": 7.73, "HSE06": 7.67, "dielectric-dependent r²SCAN hybrid": 7.82}, {"member": "Na", "note": "Its charge is 0 at the core and +1 in the perfect crystal.", "r²SCAN": 10.6, "HSE06": 10.4, "dielectric-dependent r²SCAN hybrid": 10.67}], "agreement": {"margin": 0.03, "all methods": {"on_each_member's_sign": {"agree": 8, "disagree": 0}, "on_each_pair's_order": {"agree": 28, "disagree": 0}}, "HSE06 against r²SCAN": {"on_each_member's_sign": {"agree": 8, "disagree": 0}, "on_each_pair's_order": {"agree": 28, "disagree": 0}, "mean_difference": -0.0712, "mean_absolute_difference_as_percent_of_the_mean_size": 1.5, "mean_absolute_difference_in_changes_between_members_as_percent_of_their_mean_size": 4.3}, "dielectric-dependent r²SCAN hybrid against r²SCAN": {"on_each_member's_sign": {"agree": 8, "disagree": 0}, "on_each_pair's_order": {"agree": 28, "disagree": 0}, "mean_difference": 0.075, "mean_absolute_difference_as_percent_of_the_mean_size": 1.3, "mean_absolute_difference_in_changes_between_members_as_percent_of_their_mean_size": 3.4}}}]}